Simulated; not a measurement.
{"material": "amorphous SiO₂/largely crystalline HfO₂ with an oxide layer of 75% C and 25% Al", "family": "dipole layers between amorphous silica and largely crystalline hafnia", "design": {"dopant": "C", "codopant": "Al", "share": 25}, "added_cations_1e14_per_cm2": {"Al": 1.81, "C": 5.44}, "method": "Learned potentials made this structure. NEP89 quenched the two films, and PET-MAD relaxed them, and then, with every mass set to 25 u, melted the middle of the stack at 5000 K, held it at 3200 K for 4.5 ps, cooled it to 1400 K in 9 ps and then to 100 K, and relaxed it. r²SCAN at 500 eV (PAW, Γ point, dipole correction) then relaxed it for up to 12 steps, towards 0.12 eV/Å. Atoms tagged 0 stayed where the potentials put them, and those tagged 2 moved as one body. The undoped stacks' and crystalline oxides' values were calculated beforehand in the DFT code, with the same PAW files. A threshold shift is the vacuum step of a blank, which is the same stack with a layer of HfO₂, less this stack's. In trials with C alone, no chain of bonds joined the silica to the hafnia in 12 of 16 cells. The shift of such a cell is that of two separate faces with the oxide between them, and not of a bonded gate stack. About half of the carbon was free CO₂.", "check_against_measurements": "This method missed its check: for six elements, differences between mean shifts were 0.32 V off, where 0.25 was allowed and predicting no change gives 0.44. That supports a large change's direction, and not its size. The other quantities are unchecked. Measured with Al alone, in other stacks: +40 mV for each 10¹⁴/cm² (Suarez-Segovia et al., IEEE Electron Device Letters), and +0.12 V for 0.56 nm of its oxide (Zheng et al., IEEE Transactions on Electron Devices, 2022). No measured shift was compared for C.", "limits": "There is no silicon channel, gate metal or fixed charge, and the layer was put at the interface by hand. The potentials have no explicit long-range electrostatics. PET-MAD's energies favour large dipoles more than r²SCAN's do, so it probably exaggerates differences between layers. The slab's free faces can set its gap. The melt's height is fixed by an assumed volume for each oxide, which the added thickness mostly repeats.", "note": "This is one small glass. Its step scatters from glass to glass by 0.6 to 1.2 V, depending on the layer, so only the mean of many is a prediction. A state's shares are as the DFT code divides it among the atoms, and another division would give other shares.", "zero_of_the_shifts": "The blank only adds HfO₂ to HfO₂, which should shift nothing, yet its vacuum step lies 0.26 ± 0.05 V from that of the stack with no layer, for an unknown cause. So the zero of these shifts is unsure by about that much, and those from the blank were mostly more negative than the measured ones.", "threshold_shift_of_all_cells_V": {"mean": -0.354, "standard_error": 0.119, "cells": 121, "mean_from_the_stack_with_no_layer": -0.088}, "r2SCAN": {"vacuum_step_hafnia_less_silica_eV": -0.708, "slab_gap_eV": 4.399, "highest_filled_state_shares": {"Si": 0.0, "O": 0.95, "Hf": 0.02, "C": 0.03, "Al": 0.0}, "lowest_empty_state_shares": {"Si": 0.0, "O": 0.4, "Hf": 0.6, "C": 0.0, "Al": 0.0}, "threshold_shift_V": -1.087, "largest_force_left_eV_per_angstrom": 0.424, "dopants": {"Al": {"effective_coordination_number": 3.32, "oxygen_bond_angstrom": 1.729, "share_of_its_oxygens_on_Si": 0.5, "share_of_its_oxygens_on_Hf": 0.33}, "C": {"effective_coordination_number": 2.12, "oxygen_bond_angstrom": 1.179, "share_of_its_oxygens_on_Si": 0.0, "share_of_its_oxygens_on_Hf": 0.38}}, "Si_O_Si_bridges": 47, "oxygens_on_one_Si": 2, "O_O_bonds": 0}, "structure_from_the_learned_potentials": {"cell_angstrom": [10.5, 10.5, 30.0], "elements": "Si O O Si O O Si O O O O O O O O O O O Si Si O Si O O O O Si Si O O Si O O Si Si O Si O Si Si O O O O Si Si O O O O O O O Si Si O O O Si Si Si O O Si O O O Si O O O Si O O O O Hf O O O O Hf O O O O Hf O O O O O O Hf O Hf O O Hf O O O O Hf Hf Hf Hf Hf O Hf Hf Hf Hf O Hf Hf Hf O Hf O O O O Hf O Hf O O O O O O O O O O Hf O O Hf O Hf O O C C O C O O C O Al O O O O C O O Al O O C O O O", "tags": "00100110100011011001000010011011101100100111100001101101110010010111010111121121111211222212122221221222112121112122112211122111221212221122211211111111111111111111111", "positions_angstrom": [[9.808, 4.388, 6.15], [6.827, 3.411, 7.944], [9.687, 6.515, 12.326], [0.954, 9.727, 6.597], [6.502, 7.398, 5.601], [6.393, 4.269, 10.27], [3.044, 4.574, 9.411], [2.878, 5.903, 8.506], [8.714, 7.53, 9.927], [0.759, 0.532, 5.611], [5.803, 4.938, 6.153], [9.678, 7.114, 7.605], [5.523, 5.341, 12.37], [2.887, 9.883, 11.507], [9.866, 4.404, 7.764], [4.978, 6.751, 9.966], [6.326, 2.615, 12.343], [4.779, 7.23, 7.438], [6.358, 0.833, 6.585], [9.853, 10.384, 10.928], [8.28, 4.0, 5.755], [10.03, 7.358, 6.042], [0.396, 3.266, 5.657], [7.738, 0.859, 7.484], [5.912, 1.755, 9.906], [0.888, 8.255, 5.916], [6.811, 3.658, 6.347], [9.829, 7.62, 11.139], [0.833, 10.102, 10.199], [4.859, 0.7, 7.301], [10.469, 4.062, 9.212], [4.093, 7.563, 12.225], [8.332, 2.179, 16.521], [3.263, 0.778, 7.736], [5.816, 3.23, 9.19], [3.341, 5.084, 10.951], [3.914, 7.117, 8.781], [10.159, 9.804, 7.619], [5.591, 1.408, 11.498], [6.037, 6.415, 6.796], [4.265, 3.652, 8.762], [10.483, 3.786, 12.374], [9.958, 2.748, 10.035], [1.587, 3.889, 9.256], [4.479, 6.208, 11.446], [0.844, 1.93, 6.462], [7.196, 6.24, 7.955], [6.655, 10.052, 5.604], [10.175, 5.834, 5.475], [1.625, 1.949, 11.378], [9.908, 5.206, 10.239], [2.39, 1.992, 7.025], [3.005, 8.382, 9.339], [2.838, 1.018, 10.932], [7.415, 8.677, 5.998], [0.956, 7.661, 10.81], [9.828, 1.1, 12.001], [3.124, 0.907, 9.346], [9.21, 0.554, 8.131], [8.287, 7.394, 8.373], [0.105, 2.426, 11.499], [6.299, 2.237, 5.74], [8.869, 8.301, 5.354], [1.942, 8.9, 10.447], [10.222, 1.77, 7.662], [8.042, 4.558, 12.266], [4.017, 1.771, 11.692], [6.538, 4.167, 11.873], [7.6, 8.695, 7.641], [8.9, 0.26, 9.685], [2.43, 9.941, 7.265], [9.517, 4.983, 11.822], [8.319, 2.837, 18.68], [8.121, 8.221, 18.881], [6.243, 5.487, 20.986], [6.255, 9.022, 24.635], [6.134, 4.203, 19.213], [2.953, 7.965, 20.24], [2.757, 9.025, 24.637], [2.736, 2.74, 20.842], [9.734, 7.989, 20.79], [9.729, 9.43, 19.317], [6.332, 2.739, 20.564], [4.502, 6.62, 22.632], [1.032, 5.501, 19.065], [9.556, 7.398, 15.524], [4.5, 2.622, 24.209], [9.753, 6.584, 24.593], [1.004, 9.344, 22.823], [2.753, 3.77, 24.646], [0.546, 1.015, 15.879], [6.251, 1.329, 24.579], [4.508, 10.486, 19.111], [2.754, 10.459, 23.103], [0.996, 1.374, 22.624], [6.256, 10.46, 23.106], [4.499, 1.369, 22.623], [0.876, 8.292, 18.92], [9.755, 10.464, 23.109], [9.755, 9.027, 24.641], [9.78, 5.502, 20.964], [4.504, 9.342, 22.817], [8.004, 1.373, 22.627], [4.505, 7.876, 24.213], [1.0, 1.621, 20.509], [8.009, 1.552, 20.508], [1.001, 2.622, 24.214], [2.731, 4.136, 19.394], [6.248, 3.77, 24.636], [1.02, 6.925, 20.455], [7.978, 6.854, 20.43], [9.84, 4.256, 19.358], [8.006, 7.876, 24.214], [6.052, 7.957, 20.23], [6.252, 5.21, 23.112], [2.752, 5.211, 23.119], [4.507, 6.732, 20.567], [9.706, 2.775, 20.752], [1.004, 7.878, 24.218], [9.752, 1.331, 24.584], [4.391, 2.937, 18.992], [2.691, 0.23, 20.915], [4.492, 5.463, 19.004], [9.754, 5.214, 23.12], [8.007, 6.622, 22.631], [2.564, 9.572, 18.974], [9.741, 0.21, 20.958], [6.305, 0.233, 20.953], [8.004, 4.096, 22.826], [8.008, 9.345, 22.821], [2.746, 5.475, 20.998], [2.754, 6.583, 24.59], [5.842, 9.196, 17.084], [2.75, 1.328, 24.574], [1.003, 4.097, 22.831], [6.257, 6.58, 24.584], [6.401, 9.518, 18.931], [0.928, 0.31, 18.96], [4.499, 4.093, 22.821], [8.002, 2.624, 24.213], [9.751, 3.773, 24.646], [4.497, 1.483, 20.48], [2.788, 4.058, 16.953], [1.0, 6.625, 22.636], [7.764, 2.768, 17.406], [10.404, 0.222, 16.405], [0.418, 3.805, 15.127], [3.142, 3.177, 16.27], [9.841, 4.62, 17.005], [4.357, 9.4, 14.386], [10.38, 4.187, 16.066], [8.023, 0.249, 18.969], [4.439, 9.324, 16.088], [7.988, 5.344, 19.097], [5.669, 10.361, 11.945], [7.49, 6.347, 15.543], [9.779, 9.888, 16.934], [1.65, 7.956, 14.444], [3.472, 2.313, 15.592], [2.072, 6.987, 14.914], [4.448, 9.25, 12.674], [1.225, 8.919, 13.955], [1.025, 3.033, 18.979], [8.512, 6.89, 15.534], [3.03, 9.332, 17.085], [6.647, 3.425, 17.349], [9.462, 9.072, 11.759]]}, "structure_after_r2SCAN": {"cell_angstrom": [10.5, 10.5, 30.0], "elements": "Si O O Si O O Si O O O O O O O O O O O Si Si O Si O O O O Si Si O O Si O O Si Si O Si O Si Si O O O O Si Si O O O O O O O Si Si O O O Si Si Si O O Si O O O Si O O O Si O O O O Hf O O O O Hf O O O O Hf O O O O O O Hf O Hf O O Hf O O O O Hf Hf Hf Hf Hf O Hf Hf Hf Hf O Hf Hf Hf O Hf O O O O Hf O Hf O O O O O O O O O O Hf O O Hf O Hf O O C C O C O O C O Al O O O O C O O Al O O C O O O", "tags": "00100110100011011001000010011011101100100111100001101101110010010111010111121121111211222212122221221222112121112122112211122111221212221122211211111111111111111111111", "positions_angstrom": [[9.808, 4.388, 6.15], [6.827, 3.411, 7.944], [9.698, 6.504, 12.323], [0.954, 9.727, 6.597], [6.502, 7.398, 5.601], [6.39, 4.264, 10.27], [3.039, 4.567, 9.399], [2.878, 5.903, 8.506], [8.701, 7.509, 9.928], [0.759, 0.532, 5.611], [5.803, 4.938, 6.153], [9.678, 7.114, 7.605], [5.502, 5.297, 12.371], [2.87, 9.871, 11.437], [9.866, 4.404, 7.764], [4.976, 6.723, 9.953], [6.347, 2.568, 12.293], [4.779, 7.23, 7.438], [6.358, 0.833, 6.585], [9.831, 10.372, 10.919], [8.28, 4.0, 5.755], [10.03, 7.358, 6.042], [0.396, 3.266, 5.657], [7.738, 0.859, 7.484], [5.903, 1.757, 9.849], [0.888, 8.255, 5.916], [6.811, 3.658, 6.347], [9.816, 7.606, 11.136], [0.803, 10.093, 10.176], [4.859, 0.7, 7.301], [10.47, 4.055, 9.21], [4.094, 7.547, 12.177], [8.205, 3.415, 15.818], [3.263, 0.778, 7.736], [5.814, 3.242, 9.18], [3.333, 5.065, 10.941], [3.914, 7.117, 8.781], [10.159, 9.804, 7.619], [5.605, 1.38, 11.428], [6.037, 6.415, 6.796], [4.265, 3.652, 8.762], [10.474, 3.769, 12.366], [9.968, 2.735, 10.029], [1.588, 3.878, 9.238], [4.478, 6.175, 11.434], [0.844, 1.93, 6.462], [7.196, 6.24, 7.955], [6.655, 10.052, 5.604], [10.175, 5.834, 5.475], [1.623, 1.935, 11.382], [9.912, 5.192, 10.241], [2.39, 1.992, 7.025], [2.996, 8.378, 9.316], [2.834, 1.02, 10.919], [7.415, 8.677, 5.998], [0.941, 7.657, 10.792], [9.815, 1.088, 11.984], [3.115, 0.917, 9.335], [9.21, 0.554, 8.131], [8.287, 7.394, 8.373], [0.101, 2.412, 11.5], [6.299, 2.237, 5.74], [8.869, 8.301, 5.354], [1.91, 8.896, 10.401], [10.222, 1.77, 7.662], [8.033, 4.562, 12.248], [4.034, 1.742, 11.671], [6.537, 4.136, 11.872], [7.6, 8.695, 7.641], [8.879, 0.252, 9.678], [2.43, 9.941, 7.265], [9.515, 4.97, 11.824], [8.261, 3.961, 17.998], [7.888, 9.405, 18.316], [6.004, 6.68, 20.344], [6.028, 10.249, 24.009], [5.879, 5.441, 18.55], [2.719, 9.189, 19.681], [2.53, 10.251, 24.011], [2.514, 3.969, 20.199], [9.509, 9.205, 20.2], [9.501, 10.622, 18.722], [6.148, 3.963, 19.868], [4.275, 7.846, 22.007], [0.807, 6.717, 18.438], [8.023, 8.316, 15.336], [4.273, 3.848, 23.583], [9.526, 7.81, 23.968], [0.776, 10.57, 22.198], [2.526, 4.997, 24.02], [0.268, 1.844, 14.958], [6.024, 2.555, 23.954], [4.276, 11.714, 18.494], [2.527, 11.686, 22.477], [0.769, 2.6, 21.998], [6.028, 11.686, 22.481], [4.272, 2.595, 21.997], [0.646, 9.491, 18.33], [9.528, 11.69, 22.484], [9.528, 10.253, 24.016], [9.545, 6.724, 20.33], [4.278, 10.568, 22.192], [7.777, 2.599, 22.002], [4.278, 9.102, 23.587], [0.778, 2.843, 19.874], [7.816, 2.781, 19.876], [0.774, 3.848, 23.588], [2.504, 5.364, 18.758], [6.021, 4.997, 24.01], [0.789, 8.128, 19.847], [7.762, 8.032, 19.825], [9.627, 5.464, 18.724], [7.779, 9.102, 23.588], [5.836, 9.169, 19.709], [6.025, 6.437, 22.487], [2.525, 6.437, 22.493], [4.271, 7.945, 19.956], [9.503, 4.01, 20.141], [0.777, 9.104, 23.593], [9.525, 2.558, 23.958], [4.172, 4.16, 18.358], [2.466, 1.461, 20.295], [4.241, 6.702, 18.374], [9.527, 6.44, 22.494], [7.78, 7.848, 22.006], [2.326, 10.774, 18.423], [9.526, 1.438, 20.334], [6.079, 1.47, 20.331], [7.777, 5.322, 22.201], [7.781, 10.571, 22.195], [2.519, 6.69, 20.373], [2.527, 7.809, 23.964], [5.65, 10.2, 16.633], [2.522, 2.555, 23.949], [0.776, 5.324, 22.206], [6.03, 7.806, 23.958], [6.178, 10.72, 18.431], [0.696, 1.515, 18.333], [4.272, 5.319, 22.196], [7.775, 3.851, 23.588], [9.524, 4.999, 24.02], [4.28, 2.717, 19.848], [2.808, 5.247, 16.289], [0.773, 7.851, 22.01], [7.648, 3.922, 16.768], [10.151, 1.15, 15.637], [0.447, 4.688, 14.886], [3.306, 4.332, 15.754], [9.613, 5.862, 16.366], [4.191, 9.658, 14.091], [10.277, 5.253, 15.624], [7.803, 1.441, 18.362], [4.232, 10.08, 15.707], [7.765, 6.519, 18.462], [5.694, 10.309, 11.754], [6.029, 7.339, 16.028], [9.53, 10.909, 16.297], [1.219, 8.6, 14.625], [3.769, 3.442, 15.192], [1.496, 7.66, 15.244], [4.418, 9.265, 12.464], [0.929, 9.524, 13.985], [0.816, 4.246, 18.32], [7.027, 7.846, 15.7], [2.795, 10.322, 16.576], [6.488, 4.504, 16.783], [9.444, 9.059, 11.746]]}, "run_times": ["melt and quench of 2 cells with the learned potential PET-MAD, 64 runs (167 atoms): 2,160 to 5,905 s each on 4 vCPUs (AMD EPYC, Intel Xeon).", "r²SCAN relaxation, 125 runs (167 atoms): 148 to 845 s each on 16 vCPUs (AMD EPYC, Intel Xeon).", "HSE06 single point, 4 runs (167 atoms): 375 to 515 s each on 16 vCPUs (AMD EPYC)."]}